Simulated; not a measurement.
{"formula": "MoMnRh6", "space_group": "P4/mmm", "property": "magnetic ground state among collinear orders", "method": {"name": "r²SCAN", "program": "dft", "known_error": "On metals of V to Ni other than oxides and halides in our tests, it told rightly whether a magnet has a net moment or is an antiferromagnet in 82 of 96, made strong magnets' net moments 14% too large on average, and gave moments to 13 of 22 that have no magnetic order. Its competing phases and elements may have used any of our builds. Put on one zero, their energies agreed within 0.13 meV per atom in nine of ten, but about one magnetic run in fifty ended in another state."}, "notes": ["The moments are spins alone, and a site's is that within a sphere whose radius is about 0.4 of its atom's shortest bond.", "A label such as Rh1 counts that element's sites, in the structure's order.", "Plain r²SCAN's moments in the antiferromagnetic metals that we tested were about right where the measured ones are large, but 1 to 2 μB too high where those are about 2 μB or less. Plain r²SCAN also gives moments, small or large, to many metals that have no magnetic order."], "caution": "Some of these results are doubtful; see the notes after them.", "values": {"magnetic_order": "antiferromagnetic", "kind_of_order_is_decided_in_this_method": true, "net_moment_μB_per_formula_unit": 0.0, "site_moments_μB": {"Mn": [3.87, -3.87], "Rh1": [0.03, -0.03]}, "list_of_orders": [{"order": "the ground state's order (spins opposed in half of the Mn–Mn pairs at 3.82 Å and none at 5.40 Å)", "energy_meV_per_magnetic_atom": -12.9}, {"order": "parallel spins", "energy_meV_per_magnetic_atom": 0}, {"order": "spins opposed in none of the Mn–Mn pairs at 3.82 Å and half at 5.40 Å", "energy_meV_per_magnetic_atom": 0.4}, {"order": "spins opposed in all of the Mn–Mn pairs at 3.82 Å and half at 5.40 Å", "energy_meV_per_magnetic_atom": 14.3}]}, "structure": {"cell": {"a": 5.398, "c": 3.815}, "sites": [["Mo", "1a", 0, 0, 0], ["Mn", "1c", 0.5, 0.5, 0], ["Rh", "2f", 0, 0.5, 0], ["Rh", "4k", 0.2472, 0.2472, 0.5]], "relaxed_in": "r²SCAN", "starting_structure": "a calculated one from the Alexandria database"}, "ground_state": {"method": "r²SCAN", "program": "dft", "energy_above_hull_meV_per_atom": 0}, "notes_on_the_results": {"notes": ["By their coarse meshes of k-points, the list's energies can be several meV off.", "Spins are opposed in half of the Mn–Mn pairs at 3.82 Å and in none at 5.40 Å. The spins form (001) layers 3.8 Å apart, two up and two down.", "This is the lowest state found from seven collinear starts. The list's distances and energies, per Mn, are from rougher runs with fewer k-points, on the structure relaxed from parallel spins. With the two compared states relaxed and with the full k-points, this state lies 20 meV per Mn below parallel spins. The list leaves out further states, from +36 up.", "By our own fit to the orders' energies, the couplings compete. So a non-collinear order, which this search leaves out, is likely to be lower."]}}